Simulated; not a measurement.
{"reaction": "WBr5 + H2 → WHBr4 + HBr", "what": "Exchange of Br in tungsten pentabromide with H2, in the gas", "about": "Each species is calculated as one uncharged molecule in vacuum, in its lowest form found, whatever its form in a real solid, liquid or vapour. Molecules are chosen to fill series, and some have never been made.", "series": ["Exchange of Br in MBr5 with H2, in the gas", "Exchange of X in WX5 with H2, in the gas", "Exchange of Br in WBr5 with a co-reactant, in the gas"], "method": {"program": "The DFT code, in Gaussian basis sets, with all electrons and scalar relativity (X2C).", "structures": "Shapes, conformers and spins were searched with the learned potential OrbMol-v2. The lowest few of each spin were then relaxed in PBE0-D3(BJ), which also gave the harmonic vibrations. That used x2c-TZVPPall on C and H, and the energies' basis on other atoms.", "energies": "Single points on those structures, each with a search for lower electronic states, in x2c-TZVPPall (quadruple zeta from K on) with added diffuse functions, and with no counterpoise correction. Open shells are unrestricted, and so is a singlet where that lowers it. Each species has the spin that is lowest in ωB97M-V, which is the main method. ωB97M(2) is a double hybrid. Its second-order term can fail badly for a partly filled d shell, above all in the first row.", "CCSD(T)": "On restricted Hartree–Fock orbitals, in x2c-TZVPPall, plus MP2's change on going to x2c-QZVPPall with added diffuse functions. Hf to Hg instead have cc-pwCVTZ-PP and cc-pwCVQZ-PP, with core potentials. The valence is correlated, with any shells just under it, and the rest is frozen. It isn't extrapolated to a complete basis.", "thermal_terms": "An ideal gas at 1 bar, of rigid rotors with PBE0-D3(BJ)'s unscaled harmonic vibrations. The entropy of modes under about 100 cm⁻¹ is damped by Grimme's formula. Only one conformer counts, so entropies and free energies of floppy molecules are rough. All the methods share these terms, and the spin–orbit shift.", "charges_and_bond_orders": "Intrinsic charges and spin populations come from the DFT code's own form of intrinsic atomic orbitals, and bond orders are Wiberg–Mayer indices in similar orbitals.", "spin_orbit_coupling": "Its shift is that of self-consistent two-component PBE0, in a triple-zeta basis with spin–orbit core potentials on heavy atoms. A light degenerate radical has its first-order lowering instead, and a free F, Cl or Br atom has its hydride's shift plus that lowering (an atom's from the DFT code's built-in PBE atom)."}, "check_against_measurements": "This reaction counts as unchecked, as the check had too few cases like it. On 30 measured exchange enthalpies (nearly all the mean, per ligand, of replacing all of a centre's halides, methyls or hydrides with HF or water), ωB97M-V is off by a mean of 5 kJ/mol (11%), and passes the marks that were set beforehand.", "check_of_the_search": "Of 139 random reactions that were searched again, with 2.5 times the effort and other random starts, 0 of 263 species and 2 of 32 saddles came out over 4 kJ/mol lower. The largest fall in a barrier was 41 kJ/mol (13%). The reaction enthalpies moved by a mean of 0.1 kJ/mol (0.04%). That leaves out 1 whose repeat hadn't ended.", "doubts": ["Some of these results are doubtful; see the notes after them."], "products_less_reactants": {"enthalpy_at_298_K_kJ_per_mol": {"ωB97M-V": 67.0, "PBE0-D3(BJ)": 74.4, "r²SCAN-D4": 82.1, "ωB97M(2)": 82.6, "CCSD(T)": 76.6}, "agreement": "The 5 values agree on its sign. They span 16 kJ/mol, or 23% of ωB97M-V's.", "its_parts_kJ_per_mol": {"ωB97M-V electronic energy": 56.6, "spin–orbit shift": 6.4, "PBE0-D3(BJ) zero-point energy": 8.3, "heating to 298 K": -4.3}, "PBE0-D3(BJ)_entropy_at_298_K_J_per_mol_K": 43, "ωB97M-V_Gibbs_energy_at_1_bar_kJ_per_mol": {"298 K": 54, "500 K": 46, "700 K": 39}, "D3(BJ)_dispersion's_part_of_PBE0's_value_kJ_per_mol": 9.0}, "barrier": {"path": "One step, in the reactant's spin, in which one molecule of the co-reactant binds to the centre, and passes a hydrogen to the leaving ligand's donor atom. No other mechanism was searched, and one may be faster.", "search": "It's the lowest found in 16 tries with the learned potential OrbMol-v2, refined in ωB97M-V. It was followed downhill to both sides in ωB97M-V too.", "check_against_measurements": "This kind of step is unchecked, as the check had no such case. A check on 9 measured activation energies (of β-hydride elimination from alkyls of B, Al and Ga, and of the decay of SiH4, Si2H6 and GeH4) missed its marks, as only 5 gave a saddle in PBE0. With ωB97M-V added for such saddles, 9 of the same cases give one, and ωB97M-V is off by a mean of 10 kJ/mol (6.3%), and most on Si2H6, whose saddle lies under its products. Its changes between like molecules are 83% off, and too few are clear for a verdict.", "notes": ["PBE0-D3(BJ) gave no saddle here that could be followed down to both sides, so for this barrier the structures and vibrations of the saddle and the reactants are ωB97M-V's."], "from_the_separate_reactants_to_the_saddle_without_tunnelling": {"enthalpy_at_298_K_kJ_per_mol": {"ωB97M-V": 90.4, "PBE0-D3(BJ)": 77.1, "r²SCAN-D4": 83.4, "ωB97M(2)": 93.1, "CCSD(T)": 92.1}, "agreement": "The 5 values agree on its sign. They span 16 kJ/mol, or 18% of ωB97M-V's.", "its_parts_kJ_per_mol": {"ωB97M-V electronic energy": 81.8, "spin–orbit shift": 7.1, "ωB97M-V zero-point energy": 9.7, "heating to 298 K": -8.2}, "ωB97M-V_entropy_at_298_K_J_per_mol_K": -123, "ωB97M-V_Gibbs_energy_at_1_bar_kJ_per_mol": {"298 K": 127, "500 K": 153, "700 K": 180}, "D3(BJ)_dispersion's_part_of_PBE0's_value_kJ_per_mol": -6.8}, "saddle_in_ωB97M-V_with_PBE0's_charges_and_orders": {"imaginary_wavenumber_cm⁻¹": 316, "breaking": [{"bond": "H–H", "length_Å": 0.991, "order": 0.35}, {"bond": "W–Br", "length_Å": 2.807, "order": 0.42}], "forming": [{"bond": "Br–H", "length_Å": 1.678, "order": 0.45}, {"bond": "W–H", "length_Å": 1.788, "order": 0.44}], "moving_hydrogen's_intrinsic_charge_e": 0.14, "centre's_intrinsic_charge_e": 0.95, "atoms_Å": "W 0.000 0.000 0.000; Br -2.091 -1.754 -0.655; Br -1.213 0.726 1.982; Br 1.612 -1.530 -0.994; Br -0.955 1.188 -1.810; Br 1.801 1.468 0.597; H -0.087 -1.462 1.026; H -0.874 -1.754 0.501"}}, "rates": {"method": "Transition-state theory for this one path, with no tunnelling or recrossing, for a free precursor molecule in 100 Pa of the co-reactant. It's capped where the step or its reverse would outrun the collisions of hard spheres 5 Å across. It's the forward rate alone, in the high-pressure limit, so a small molecule at a reactor's pressure can be far slower, and a surface far faster. The rates aren't checked against measurements, and an error of 10 kJ/mol changes one 8-fold at 300 °C. The methods share their entropies, whose error can be tenfold too, and isn't in the spread.", "200 °C": {"log10_of_the_rate_per_s": {"ωB97M-V": -6.5, "PBE0-D3(BJ)": -5.1, "r²SCAN-D4": -5.8, "ωB97M(2)": -6.8, "CCSD(T)": -6.7}, "spread_across_methods_in_powers_of_ten": 1.8, "in_ωB97M-V": {"set_by": "the saddle", "ΔH_kJ_per_mol": 87, "log10_of_the_prefactor_of_exp(−ΔH/RT)_per_s": 3.1}}, "300 °C": {"log10_of_the_rate_per_s": {"ωB97M-V": -4.8, "PBE0-D3(BJ)": -3.6, "r²SCAN-D4": -4.1, "ωB97M(2)": -5.0, "CCSD(T)": -4.9}, "spread_across_methods_in_powers_of_ten": 1.5, "in_ωB97M-V": {"set_by": "the saddle", "ΔH_kJ_per_mol": 86, "log10_of_the_prefactor_of_exp(−ΔH/RT)_per_s": 3.1}}, "400 °C": {"log10_of_the_rate_per_s": {"ωB97M-V": -3.6, "PBE0-D3(BJ)": -2.5, "r²SCAN-D4": -3.0, "ωB97M(2)": -3.8, "CCSD(T)": -3.7}, "spread_across_methods_in_powers_of_ten": 1.2, "in_ωB97M-V": {"set_by": "the saddle", "ΔH_kJ_per_mol": 86, "log10_of_the_prefactor_of_exp(−ΔH/RT)_per_s": 3.1}}}, "species": [{"species": "WBr5", "name": "tungsten pentabromide", "formula": "Br5W", "spin": "doublet", "⟨S²⟩_in_ωB97M-V": 0.757, "starts_relaxed": {"by the learned potential": 16, "by DFT, until clearly higher": 6}, "in_PBE0-D3(BJ)": {"bonds_to_the_centre": [{"ligand": "Br", "count": 1, "distances_Å": {"W–Br": 2.366}, "bond_order": 1.11, "relaxed_force_constant_N_per_m": 199, "ligand's_intrinsic_charge_e": -0.13}, {"ligand": "Br", "count": 2, "distances_Å": {"W–Br": 2.452}, "bond_order": 0.91, "relaxed_force_constant_N_per_m": 181, "ligand's_intrinsic_charge_e": -0.28}, {"ligand": "Br", "count": 2, "distances_Å": {"W–Br": 2.388}, "bond_order": 1.06, "relaxed_force_constant_N_per_m": 209, "ligand's_intrinsic_charge_e": -0.17}], "angles_degrees": {"Br–W–Br": [89, 92, 118, 121, 175]}, "centre's_charge_e": {"intrinsic": 1.03, "Bader": 1.96}, "centre's_intrinsic_spin_population": 0.89, "dipole_moment_D": 0.82, "highest_filled_level_eV": -6.82, "orbital_gap_eV": 2.2, "zero_point_energy_kJ_per_mol": 11.2, "entropy_at_298_K_J_per_mol_K": 453, "strongest_harmonic_infrared_bands_[cm⁻¹,km/mol]": [[116, 2], [254, 92], [276, 72], [290, 49]], "atoms_Å": "W 0.000 0.000 0.000; Br -1.453 -1.838 0.332; Br -1.418 1.487 1.338; Br 1.536 -1.338 -1.366; Br -0.294 1.471 -1.858; Br 1.795 0.425 1.517"}}, {"species": "H2", "name": "hydrogen", "formula": "H2", "smiles": "[H][H]", "spin": "singlet"}, {"species": "WHBr4", "name": "tetrabromohydridotungsten", "formula": "HBr4W", "spin": "doublet", "⟨S²⟩_in_ωB97M-V": 0.757, "starts_relaxed": {"by the learned potential": 16, "by DFT, until clearly higher": 5}, "in_PBE0-D3(BJ)": {"bonds_to_the_centre": [{"ligand": "H", "count": 1, "distances_Å": {"W–H": 1.671}, "bond_order": 0.81, "relaxed_force_constant_N_per_m": 257, "ligand's_intrinsic_charge_e": -0.1}, {"ligand": "Br", "count": 2, "distances_Å": {"W–Br": 2.419}, "bond_order": 0.98, "relaxed_force_constant_N_per_m": 201, "ligand's_intrinsic_charge_e": -0.24}, {"ligand": "Br", "count": 2, "distances_Å": {"W–Br": 2.372}, "bond_order": 1.08, "relaxed_force_constant_N_per_m": 178, "ligand's_intrinsic_charge_e": -0.19}], "angles_degrees": {"Br–W–Br": [98, 116, 149], "Br–W–H": [74, 75, 122]}, "centre's_charge_e": {"intrinsic": 0.96, "Bader": 1.86}, "centre's_intrinsic_spin_population": 0.88, "dipole_moment_D": 0.45, "highest_filled_level_eV": -6.42, "orbital_gap_eV": 2.52, "zero_point_energy_kJ_per_mol": 29.9, "entropy_at_298_K_J_per_mol_K": 427, "strongest_harmonic_infrared_bands_[cm⁻¹,km/mol]": [[236, 3], [263, 154], [271, 10], [913, 6], [2109, 28]], "atoms_Å": "W 0.000 0.000 0.000; H -0.641 -0.709 1.371; Br -2.397 0.007 -0.328; Br 0.598 -1.267 -1.913; Br 1.902 -0.555 1.388; Br 0.367 2.337 -0.154"}}, {"species": "HBr", "name": "hydrogen bromide", "formula": "HBr", "smiles": "Br", "spin": "singlet"}], "notes_on_the_results": {"doubts": ["WBr5 has a degenerate ground state, whose spin–orbit lowering (about 14 kJ/mol to first order) is treated only roughly, and may be missed in part or wholly. Every method shares that error."]}, "run_times": ["search over shapes, conformers and spins, with the learned potential OrbMol-v2, 4 runs (2 to 6 atoms): 10 to 23 s each on 4 vCPUs (AMD EPYC).", "PBE0-D3(BJ) relaxations and vibrations, in the DFT code, 2 runs (6 atoms): 2,734 to 3,363 s each on 8 vCPUs (AMD EPYC).", "single points in four functionals, with PBE0's charges and bond orders, in the DFT code, 4 runs (6 to 8 atoms): 196 to 318 s each on 8 vCPUs (AMD EPYC).", "PBE0-D3(BJ) relaxations and vibrations, in the DFT code, 2 runs (2 atoms): 3 to 6 s each on 4 vCPUs (AMD EPYC).", "single points in four functionals, with PBE0's charges and bond orders, in the DFT code, 3 runs (2 atoms): 7 to 10 s each on 4 vCPUs (AMD EPYC).", "PBE0 single points without and with spin–orbit coupling, in the DFT code, 3 runs (6 to 8 atoms): 101 to 130 s each on 8 vCPUs (AMD EPYC).", "CCSD(T) in a triple-zeta basis, and MP2 in a quadruple-zeta one, in the DFT code, 2 runs (6 atoms): 100 to 120 s each on one H200.", "PBE0 single points without and with spin–orbit coupling, in the DFT code, 4 runs (2 to 6 atoms): 3 to 156 s each on 4 vCPUs (AMD EPYC).", "CCSD(T) in a triple-zeta basis, and MP2 in a quadruple-zeta one, in the DFT code, 3 runs (2 atoms): 3 s each on 4 vCPUs (AMD EPYC).", "CCSD(T) in a triple-zeta basis, and MP2 in a quadruple-zeta one, in the DFT code, in which at least one calculation stopped for want of memory (6 atoms): 148 s on 16 vCPUs (AMD EPYC).", "CCSD(T) in a triple-zeta basis, and MP2 in a quadruple-zeta one, in the DFT code (6 atoms): 876 s on 32 vCPUs (AMD EPYC).", "search for the saddle point, with the learned potential OrbMol-v2 (8 atoms): 55 s on 4 vCPUs (AMD EPYC).", "PBE0-D3(BJ) saddle search and vibrations, in the DFT code (8 atoms): 3,816 s on 8 vCPUs (AMD EPYC).", "ωB97M-V saddle search, relaxations and vibrations, in the DFT code (8 atoms): 3,454 s on 16 vCPUs (AMD EPYC).", "CCSD(T) in a triple-zeta basis, and MP2 in a quadruple-zeta one, in the DFT code (8 atoms): 99 s on one H100."]}